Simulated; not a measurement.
{"formula": "WNi9Ge2", "space_group": "P4/mmm", "property": "Bader charges", "method": {"name": "r²SCAN, with Bader's analysis of the density", "program": "our DFT code", "known_error": "In our tests on over 100 crystals, our DFT code's and VASP's mean charges of an element differed by 0.01 e in the median, and by about 0.3 e at most, in perchlorates, where our DFT code's match a calculation with all the electrons."}, "notes": ["Sites are numbered by element in the order of the structure's list, and are given only where an element's atoms differ by 0.05 e or more.", "A Bader charge is not an oxidation state: in a salt it's usually smaller, and in an alloy it also counts how the atoms share the space.", "Our own script averages the atoms' charges, and gives any maximum of the density on a bond between two like atoms of a non-metal or metalloid to those atoms.", "Electrons between the atoms, as in an electride, count as an atom's unless the density has a maximum there.", "The values leave out spin–orbit coupling."], "values": {"mean_charges_e": {"W": 0.84, "Ni": -0.13, "Ge": 0.15}, "charges_of_unlike_sites_e": {"Ni1": -0.25, "Ni2": -0.07, "Ni3": -0.07, "Ni4": -0.16}, "mean_basin_volumes_Å3": {"W": 13.2, "Ni": 10.7, "Ge": 12.7}}, "structure": {"cell": {"a": 3.558, "c": 10.671}, "sites": [["W", "1a", 0, 0, 0], ["Ni", "1c", 0.5, 0.5, 0], ["Ni", "2e", 0, 0.5, 0.5], ["Ni", "2h", 0.5, 0.5, 0.3331], ["Ni", "4i", 0, 0.5, 0.1669], ["Ge", "2g", 0, 0, 0.3395]], "relaxed_in": "r²SCAN", "starting_structure": "a calculated one from the Alexandria database"}, "ground_state": {"method": "r²SCAN", "program": "our DFT code", "energy_above_hull_meV_per_atom": 37, "magnetic_order": "none"}, "run_times": {"this_property": ["Our DFT code, r²SCAN single point with Bader charges (12 atoms, 726 k-points): 84 s on 4 vCPUs (Intel Xeon)."]}}